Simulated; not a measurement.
{"formula": "Cs2BaOs3O12", "space_group": "R-3m", "property": "electric field gradients and quadrupole couplings", "method": {"name": "r²SCAN", "program": "dft", "known_error": "These runs use's own PAW data, which differ from the ground state's."}, "notes": ["The gradients are for atoms at rest. Vzz is the tensor's principal value of largest size. A coupling is the size of eQVzz/h, for the isotope's tabulated quadrupole moment Q (Stone, IAEA, INDC(NDS)-0833, 2021). A site's number counts its element's sites in the structure's order.", "Spin–orbit coupling is left out, which can move the gradients at and beside Os. In our tests it moved some heavy elements' by next to nothing, and Bi's in Bi₂Se₃ by over half.", "We haven't compared a gradient at Os with measurement, so the known error doesn't cover it."], "caution": "Some of these results are doubtful; see the notes after them.", "structure": {"cell": {"a": 7.373, "c": 18.009}, "sites": [["Cs", "6c", 0, 0, 0.3973], ["Ba", "3a", 0, 0, 0], ["Os", "9d", 0.5, 0, 0.5], ["O", "18h", 0.1259, 0.8741, 0.1496], ["O", "18h", 0.1396, 0.8604, 0.7368]], "relaxed_in": "r²SCAN", "starting_structure": "a calculated one from the Alexandria database"}, "values": {"sites": {"Cs": {"Vzz_1e21_V_per_m2": -5.47, "asymmetry": 0.0, "isotope": "133Cs", "quadrupole_coupling_size_MHz": 0.454, "highest_NQR_line_MHz": 0.097}, "Ba": {"Vzz_1e21_V_per_m2": 1.99, "asymmetry": 0.0, "isotope": "137Ba", "quadrupole_coupling_size_MHz": 11.4, "highest_NQR_line_MHz": 5.69}, "Os": {"Vzz_1e21_V_per_m2": -26.9, "asymmetry": 0.33, "Vzz_axis": "towards a neighbouring O", "isotope": "189Os", "quadrupole_coupling_size_MHz": 560, "highest_NQR_line_MHz": 285}, "O1": {"Vzz_1e21_V_per_m2": 9.9, "asymmetry": 0.09, "isotope": "17O", "quadrupole_coupling_size_MHz": 6.13, "highest_NQR_line_MHz": 1.83}, "O2": {"Vzz_1e21_V_per_m2": -4.48, "asymmetry": 0.02, "isotope": "17O", "quadrupole_coupling_size_MHz": 2.77, "highest_NQR_line_MHz": 0.832}}}, "ground_state": {"method": "r²SCAN", "program": "dft", "energy_above_hull_meV_per_atom": 21, "magnetic_order": "none"}, "notes_on_the_results": {"notes": ["By Löwdin's projections in the DFT code, Os's d orbitals hold 5.55 electrons, and dxy + dx²−y² − (dxz + dyz)/2 − dz² is +0.56, with z along the axis of Vzz. These counts move charge from anions to cations, so they compare only between sites with like neighbours, and to about 0.03 electron. A positive imbalance makes Vzz more positive, but uneven p orbitals, which aren't counted, often outweigh it.", "At Cs, Ba, O1 and O2, a coarser mesh of k-points may change the gradient by up to a quarter, or by 0.04 × 10²¹ V/m² where it is small.", "The remaining notes are on the crystal's structure and ground state.", "The ground state's bands, in r²SCAN, touch or overlap only slightly, and that functional can close a real gap."]}, "run_times": {"this_property": ["r²SCAN single point with electric field gradients (18 atoms, 9×9×9 k-mesh): 86 s on 4 vCPUs (Intel Xeon).", "r²SCAN single point with electric field gradients on a coarser k-mesh as a check (18 atoms, 7×7×7 k-mesh): 48 s on 4 vCPUs (Intel Xeon).", "r²SCAN single point (18 atoms, 7×7×7 k-mesh): 15 s on 16 vCPUs (Intel Xeon).", "Together these used 13 vCPU-minutes."]}}